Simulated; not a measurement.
{"formula": "YbAgGe", "space_group": "P-62m", "property": "relaxed structure and ground state", "method": {"name": "revPBE", "program": "dft", "in_general": "The crystal is relaxed with density functional theory in a plane-wave PAW code, using revPBE, a GGA functional, with spin. DFT starts from a learned potential's guess (PET-MAD or PET-OMat) where that lies near the starting structure, and from the starting structure too where the guess goes far. A few collinear magnetic orders are tried wherever a moment survives, and the relaxation keeps the starting symmetry unless such an order lowers it. All this is at 0 K, for perfectly ordered crystals, without zero-point energy, spin–orbit coupling, a Hubbard U or long-range dispersion forces."}, "notes": ["Yb's 4f electrons are in the valence. Functionals often place such levels poorly, and we haven't tested revPBE on them."], "structure": {"cell": {"a": 7.249, "c": 4.311}, "sites": [["Yb", "3f", 0.4208, 0, 0], ["Ag", "3g", 0.7533, 0, 0.5], ["Ge", "1a", 0, 0, 0], ["Ge", "2d", "1/3", "2/3", 0.5]], "relaxed_in": "revPBE", "starting_structure": "a measured one from the Crystallography Open Database", "before_relaxation": {"space_group": "P-62m", "cell": {"a": 7.052, "c": 4.139}, "sites": [["Yb", "3f", 0.4184, 0, 0], ["Ag", "3g", 0.7499, 0, 0.5], ["Ge", "1a", 0, 0, 0], ["Ge", "2d", "1/3", "2/3", 0.5]]}}, "values": {"volume_Å3_per_atom": 21.8, "density_g_per_cm3": 8.98, "formation_energy_eV_per_atom": -0.472, "band_gap_eV": 0.0, "magnetic_order": "none"}, "measured": ["Measured at an unlisted temperature: a = 7.052 Å and c = 4.139 Å (Zeitschrift für Kristallographie 212, 58, 1997; COD 8103393). The relaxed volume is 10.1% larger. In the measured cell, the relaxed fractional coordinates put every atom within 0.03 Å of its measured place."], "notes_on_the_results": {"notes": ["Relaxed YbAgGe: space group P-62m, 9 atoms in the primitive cell, 21.80 Å³ per atom, 8.98 g/cm³", "Neighbours: Yb has 5 Ge (1 at 3.05 and 4 at 3.06 Å), 6 Ag (2 at 3.23 and 4 at 3.42 Å) and 4 Yb at 3.76 Å. Ag has 4 Ge (2 at 2.78 and 2 at 2.80 Å), 2 Ag at 3.10 Å and 6 Yb (2 at 3.23 and 4 at 3.42 Å). Ge1 has 6 Ag at 2.80 Å and 3 Yb at 3.05 Å. Ge2 has 3 Ag at 2.78 Å and 6 Yb at 3.06 Å.", "Formation energy: −0.472 eV per atom, from fcc Yb (space group Fm-3m), fcc Ag (space group Fm-3m) and Ge (space group Fd-3m).", "Magnetism: no moments. No lower state came from starting with parallel or opposed spins.", "Band gap (revPBE): none, so it is a metal. The density of states at the Fermi level, averaged over about 0.1 eV, is 1.22 per eV per atom."]}, "run_times": {"this_calculation": ["revPBE single point, 9 runs: from 7 s (9 atoms, 288 k-points, light settings) to 2.7 min (9 atoms, 200 k-points, spin-polarised, light settings) on 4 vCPUs, summing to 6.5 min.", "revPBE single point, 3 runs (18 atoms, 144 k-points, spin-polarised, light settings): 88 s to 2.5 min each on 16 vCPUs (Intel Xeon), summing to 5.6 min.", "revPBE relaxation (9 atoms, 225 k-points, 5 steps): 63 s on 4 vCPUs (AMD EPYC).", "revPBE single point with band energies (9 atoms, 324 k-points, bands at 116 k-points): 85 s on 4 vCPUs (Intel Xeon).", "Together these used 2.1 vCPU-hours."]}}